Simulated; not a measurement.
{"formula": "MgPdCuAu", "space_group": "Pmmm", "property": "Mössbauer parameters", "of": {"nucleus": "197Au"}, "method": {"name": "r²SCAN", "program": "dft", "known_error": "Those of linear gold(I) were 11 to 38% too small, and those of square-planar gold(III) up to 1.9 mm/s off, most of all where the measured one is near zero."}, "notes": ["Spin–orbit coupling is left out, which can move the gradients at and beside Au. In our tests it moved some heavy elements' by next to nothing, and Bi's in Bi₂Se₃ by over half.", "The line was fitted to shifts from −1.47 to +2.45 mm/s, so one outside that range may be further off."], "values": {"sites": {"Au": {"isomer_shift_mm_per_s": null, "quadrupole_splitting_mm_per_s": 1.9, "Vzz_1e21_V_per_m2": 16.4, "asymmetry": 0.76, "Vzz_axis": "along a"}}}, "structure": {"cell": {"a": 3.717, "b": 3.95, "c": 4.057}, "sites": [["Mg", "1a", 0, 0, 0], ["Pd", "1f", 0.5, 0.5, 0], ["Cu", "1g", 0, 0.5, 0.5], ["Au", "1d", 0.5, 0, 0.5]], "relaxed_in": "r²SCAN", "starting_structure": "a calculated one from the Alexandria database"}, "ground_state": {"method": "r²SCAN", "program": "dft", "energy_above_hull_meV_per_atom": 0, "magnetic_order": "none"}, "notes_on_the_results": {"notes": ["The parameters are for atoms at rest. Velocities are for the γ ray of 77.3 keV. The splitting has the sign of eQVzz, for the ground level's tabulated quadrupole moment Q of +547 mb (Stone, IAEA, INDC(NDS)-0833, 2021).", "At Au the isomer shift comes out as +3.12 mm/s.", "By Löwdin's projections in the DFT code, Au's d orbitals hold 9.77 electrons, and dxy + dx²−y² − (dxz + dyz)/2 − dz² is −0.01, with z along the axis of Vzz. These counts move charge from anions to cations, so they compare only between sites with like neighbours, and to about 0.03 electron. A positive imbalance makes Vzz more positive, but uneven p orbitals, which aren't counted, often outweigh it.", "The isomer shift is against a source in Pt, from the density at the nucleus by a straight line that is fitted to the measured shifts of 12 sites. It misses those by nearly a fifth of their range, so the shift isn't given as a value."]}, "run_times": {"this_property": ["r²SCAN single point with electric field gradients (4 atoms, 15,960 k-points): 3.4 min on 4 vCPUs (Intel Xeon).", "r²SCAN single point with electric field gradients on a coarser k-mesh as a check (4 atoms, 6,720 k-points): 2.2 min on 4 vCPUs (Intel Xeon).", "r²SCAN single point (4 atoms, 3,432 k-points): 39 s on 4 vCPUs (AMD EPYC).", "Together these used 25 vCPU-minutes."]}}